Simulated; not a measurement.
{"formula": "NaLiCdTe2", "space_group": "P3m1", "property": "orbital make-up of the electronic states", "method": {"name": "r²SCAN+rVV10, with Löwdin's projections of the states", "program": "our DFT code", "known_error": "In our tests on 61 crystals, our DFT code and VASP agreed within 0.05 eV on a centre and 1 point on a share nine times in ten, but another choice of orbitals often changes a share by 10 to 60% of itself, and typically moves a centre by 0.1 eV, or by 0.3 for an early metal's d and 0.7 for a metal's p."}, "notes": ["Our DFT code projects the states on free atoms' orbitals, made orthogonal by Löwdin's method, and our own script averages over energy, so counts and shares are approximate.", "A shell's centre is the mean energy of the middle 80% of its filled states, over all its element's atoms, and its marks are the means around their 10% and 90% points. Its count includes its share of the bonds, so a formally empty shell has one too.", "In our tests against measurement (in arXiv:1505.05245 and arXiv:2007.11150), r²SCAN put the d states of Zn and Cd 1.6 to 3.2 eV too high.", "Energies are from the valence-band top, and states are counted down to −17 eV. A shell may have gaps between its marks, so its centre is a mean and needn't be a level. Weight in a distant band can pull a mark far out, and the centre too.", "The shares of the highest filled and the lowest empty state are means over any states that are degenerate with them. Those within 0.3 eV can differ, since a flatter band nearby can outweigh that state.", "These states are calculated without spin–orbit coupling, which would split Te 5p.", "The remaining notes are on the crystal's structure and ground state.", "The gap in r²SCAN+rVV10 is typically 20 to 30% too narrow, by our tests.", "With spin–orbit coupling a gap in r²SCAN+rVV10 is usually too narrow, so it needn't be nearer the real one than the gap without."], "caution": "Some of these results are doubtful; see the notes after them.", "structure": {"cell": {"a": 4.604, "c": 7.642}, "sites": [["Na", "1a", 0, 0, 0], ["Li", "1b", "1/3", "2/3", 0.3257], ["Cd", "1c", "2/3", "1/3", 0.586], ["Te", "1b", "1/3", "2/3", 0.7292], ["Te", "1c", "2/3", "1/3", 0.2213]], "relaxed_in": "r²SCAN+rVV10", "starting_structure": "a calculated one, made by putting other elements into a structure from the Materials Project or the Crystallography Open Database and relaxing it with the learned potential PET-OMat"}, "values": {"filled_shells": {"Cd 4d": {"electrons_per_atom": 10.0, "centre_eV": -8.35, "lower_mark_eV": -8.7, "upper_mark_eV": -8.1}, "Te 5s": {"electrons_per_atom": 1.8, "centre_eV": -10.32, "lower_mark_eV": -10.9, "upper_mark_eV": -7.9}, "Te 5p": {"electrons_per_atom": 5.2, "centre_eV": -1.6, "lower_mark_eV": -3.5, "upper_mark_eV": -0.5}}, "shares_within_0.3_eV_of_the_valence_band_top_percent": {"Te 5p": 97, "Cd 4d": 1, "the rest": 2}, "shares_within_0.3_eV_of_the_conduction_band_bottom_percent": {"Te 5s": 20, "Te 5p": 15, "the rest": 65}, "shares_of_the_highest_filled_state_percent": {"Te 5p": 98, "Cd 4d": 1, "the rest": 1}, "shares_of_the_lowest_empty_state_percent": {"Te 5s": 23, "Te 5p": 8, "the rest": 69}}, "ground_state": {"method": "r²SCAN+rVV10", "program": "our DFT code", "energy_above_hull_meV_per_atom": 0, "magnetic_order": "none"}, "notes_on_the_results": {"notes": ["The rest of the states lies in shells that aren't named, such as most elements' outer s, or in no orbital, as between the atoms. At the conduction-band bottom it is so large that the named shells are a poor description. Most metals' empty p shells aren't projected on, so their neighbours' counts and shares take in part of that weight."]}, "run_times": {"this_property": ["Our DFT code, r²SCAN+rVV10 single point with density of states (5 atoms, 196 k-points, 1,568-point k-mesh for the density of states): 9 s on 16 vCPUs (AMD EPYC)."]}}